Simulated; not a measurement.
{"formula": "ScInTe3", "space_group": "Cmc2_1", "property": "point defect", "of": {"defect": "Sc on In's site"}, "method": {"name": "r²SCAN+rVV10 supercell at one k-point, searched from several starting structures in PBEsol, corrected for its size, and set against HSE06's band edges", "program": "VASP 6.6.1, with our DFT code for the band edges and the permittivity, and pydefect 0.10.1 for the correction", "known_error": "This sort of defect wasn't checked systematically, but donors' levels deeper than 0.1 eV were 0.4 eV from measured ones on average, and anion vacancies' 0.6 eV; formation energies were 0.5 eV off for Schottky and Frenkel pairs, nearly all in halides, and a like calculation of neutral oxygen vacancies was 0.8 eV off."}, "notes": ["Charges from +2 to −2 were calculated, in a supercell of 50 atoms whose images lie 11.1 Å apart. There, at one mean-value k-point, away from Γ, VASP relaxed 15 defect structures with PBEsol, and then, with r²SCAN+rVV10, the best at each charge that the defect held. A relaxation stops, often at its first step in the second functional, once it is predicted to gain under 4 meV more in the first or 8 meV in the second, and that gain is counted. One that runs out of steps may have up to 50 meV left. The size correction (after Kumagai and Oba) uses a static permittivity of 9.3 to 18.2 by axis.", "An electron that might trap itself beside it wasn't sought. Only the nearest neighbours are listed, so longer bonds may be left out.", "The remaining notes are on the crystal's structure and ground state.", "Without spin–orbit coupling, a narrow gap in r²SCAN+rVV10 of a compound of Sb, Te, Hg or Tl can be too wide as well as too narrow.", "With spin–orbit coupling a gap in r²SCAN+rVV10 is usually too narrow, so it needn't be nearer the real one than the gap without."], "caution": "Some of these results are doubtful; see the notes after them.", "values": {"stable_charges": null, "transition_levels": null, "formation_energy_with_fermi_level_at_valence_band_top_eV": null, "formation_energy_with_fermi_level_in_mid_gap_eV": null}, "structure": {"cell": {"a": 4.281, "b": 21.829, "c": 7.065}, "sites": [["Sc", "4a", 0, 0.1675, 0], ["In", "4a", 0, 0.3809, 0.0804], ["Te", "4a", 0, 0.0582, 0.7542], ["Te", "4a", 0, 0.2683, 0.2816], ["Te", "4a", 0, 0.3964, 0.695]], "relaxed_in": "r²SCAN+rVV10", "starting_structure": "a calculated one from the Alexandria database"}, "ground_state": {"method": "r²SCAN+rVV10", "program": "our DFT code", "energy_above_hull_meV_per_atom": 18, "magnetic_order": "none"}, "notes_on_the_results": {"notes": ["The band edges are HSE06's, by our DFT code, 1.2 eV apart. Aligned by the mean electrostatic potential, HSE06's valence-band top lies 0.19 eV below r²SCAN+rVV10's, and its conduction-band bottom 0.23 eV above r²SCAN+rVV10's, whose gap is 0.74 eV with the supercell's settings. These values leave out spin–orbit coupling, which narrows the ground state's gap by 0.27 eV. Unless it is said below, a deep level stays put while those edges move, so its depth changes by that edge's shift.", "The defect's levels aren't settled, since at a charge of −2 the whole cell rearranged. Started from the same rearrangement, the perfect supercell gains nothing that matters in PBEsol, so the rearrangement is the defect's own, and reaches too far for this cell.", "The study goes on without counting those runs of the defect, so none of the numbers below is settled. That leaves no calculated state at a charge of −2, though one there may be stable. It may lie far lower, so any formation energy below may be far too high, and any charge beyond those that were calculated is a guess. The states that are counted give no level in the gap.", "At a charge of 0, it has 6 Te at 2.80 to 3.39 Å, where In had 4 Te at 2.74 to 2.84 Å, and lies 1.0 Å off the site.", "Formation energy, not settled: 0.81 eV with the Fermi level in mid-gap (0.81 eV at the valence-band top and 0.81 eV at the conduction-band bottom), under the conditions of growth that favour the defect most, with chemical potentials, counted from the elements at 0 K, of −3.09 eV for Sc and −0.53 eV for In, in equilibrium with solid In₂Te₃ from our own calculations and solid Sc₂Te₃ from the Materials Project. These energies put the crystal 18 meV per atom above its competing phases of other formulas, which is within the functional's error, so it is taken as level with them, which narrows the chemical potentials' range or fixes them.", "At a charge of −2 at least one starting structure didn't settle, or rearranged the whole cell, and is left out. Where Sc has a partly filled d or f shell, its levels are less sure, since r²SCAN misplaces such a shell.", "These further numbers aren't settled. A state at a charge of −2 isn't counted, since the whole cell rearranged. If it is counted, then by r²SCAN+rVV10's own states, at 0 and −2, (0/−2) lies 0.16 eV below the conduction-band bottom."]}, "run_times": {"this_property": ["Our DFT code, r²SCAN single point, 2 runs (10 atoms): 9 s (36 k-points) and 17 s (120 k-points) on 4 vCPUs (AMD EPYC 9R45).", "Our DFT code, r²SCAN single point with band energies (10 atoms, 60 k-points, bands at 103 k-points): 14 s on 16 vCPUs (AMD EPYC).", "Our DFT code, r²SCAN single point with band energies, 2 runs (10 atoms): 17 s (60 k-points, bands at 16 k-points) and 19 s (80 k-points, bands at 4 k-points) on 4 vCPUs.", "Our DFT code, HSE06 single point (10 atoms, 80 k-points): 1.8 min on 32 vCPUs (AMD EPYC).", "Our DFT code, r²SCAN DFPT Γ-point phonons, permittivity and Born charges with their ground state (10 atoms, 60 k-points, 240-point k-mesh for the density and further k-points of its own for the field's response): 16 min on 4 vCPUs (Intel Xeon Platinum 8488C).", "pydefect, finite-size charge corrections, 13 runs: 2 to 3 s each on 4 vCPUs (AMD EPYC), summing to 27 s.", "Its runs, timed or not, include those on the perfect crystal, and any on an element, but not those behind its hull of competing phases."]}}